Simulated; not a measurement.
{"formula": "AgTa2O6", "space_group": "C2/m", "property": "band gap", "method": {"name": "HSE06, without phonons or spin–orbit coupling, but for the values that name the coupling", "program": "dft", "known_error": "We have no test on such magnets, and in our tests on 44 magnetic insulators of 3d metals HSE06 missed the measured gap by 0.7 eV on average."}, "notes": ["Whether the gap is direct is judged in the zone of the magnetic cell, which is twice as large as the crystal's primitive cell and folds its bands.", "That is with the moments along c, and is only an estimate, since a magnet's band edges may be other states in the two methods.", "The remaining notes are on the crystal's structure and ground state.", "r²SCAN can choose the wrong magnetic order, or give one to a crystal that really has none."], "values": {"band_gap_eV": 1.81, "gap_type": "indirect", "least_direct_gap_eV": 2.05, "band_gap_with_spin_orbit_eV": 1.8, "sizes_of_the_largest_moments_within_atomic_spheres_μB": {"Ag": 0.53}}, "structure": {"cell": {"a": 9.96, "b": 3.825, "c": 6.726, "beta": 114.22}, "sites": [["Ag", "2a", 0, 0, 0], ["Ta", "4i", 0.1821, 0, 0.638], ["O", "4i", 0.0122, 0, 0.695], ["O", "4i", 0.3013, 0, 0.4319], ["O", "4i", 0.3347, 0, 0.9009]], "relaxed_in": "r²SCAN", "starting_structure": "a calculated one from the Open Quantum Materials Database"}, "ground_state": {"method": "r²SCAN", "program": "dft", "energy_above_hull_meV_per_atom": 77, "band_gap_eV": 0.49, "band_gap_with_spin_orbit_eV": 0.48, "magnetic_order": "antiferromagnetic"}, "notes_on_the_results": {"notes": ["The gap with spin–orbit coupling is HSE06's, less the 0.01 eV that the coupling takes from the gap in r²SCAN on this structure."]}, "run_times": {"this_property": ["HSE06 single point with band energies (18 atoms, 36 k-points, bands at 7 k-points, spin-polarised): 36 s on 16 vCPUs (AMD EPYC)."]}}